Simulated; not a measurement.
{"film": "amorphous Ta₃N₅", "guest": "Cs", "method": "Plane-wave PAW DFT in our DFT code, at Γ, in fixed periodic cells with one added atom of the guest. Many starts were proposed by a learned potential, and r²SCAN found every structure here, with a cutoff of 330 eV, coarse grids and a held total spin. Energies are single points at those structures, with a free spin and the program's search for lower electronic states, in r²SCAN, r²SCAN+rVV10 and PBEsol at 570 eV, and in HSE06 and DD-PBE0 at 510 eV. (The cutoffs are smooth, and the program's warnings quote their upper ends, 10% higher.) Another method may prefer another site, spin or path than r²SCAN's. DD-PBE0 is PBE0 with 1/ε∞ of exact exchange, here 0.11. A full shell with a wide gap was tested for a magnetic state only in r²SCAN. There is no spin–orbit coupling, and no thermal or zero-point term. A cell's highest filled and lowest empty Kohn–Sham levels are given where they lie at the guest, shifted for its images, which can put them outside the gap.", "cells": "The film is modelled by 5 periodic cells, with no surface, which were chosen from 8 for a low energy and a wide gap. They were quenched from the melt, with springs to keep hot anions from pairing: 3 by the learned potential NEP89, under 1 GPa, at a median of about 40 K/ps and 2 by the learned potential PET-MAD-S 1.6 at a median of about 300 K/ps. The learned potential PET-MAD-S 1.6 then annealed each briefly and kept whichever of 230 or more local disturbances lowered it, and r²SCAN+rVV10 relaxed it to zero stress. This record uses 2 of them.", "check_against_measurements": "We found no measured energy of solution or charge level to check these against. Ten ions' bonds in silica, two silicate glasses and As₂Se₃ were a mean of 3.7% from those in X-ray absorption, and mostly too long, which missed our mark of 3%. The measured ions have compensating charges nearby, which these lack, and six are in a glass of another composition.", "known_errors": "Cells scatter by a median 0.14 eV, and in 10 trials another seed's first search moved the stablest energy by a mean of 0.15 eV (each about 6% of a typical one), and at worst by 0.65 eV. In cells four times as large, 9 energies at charge +1 moved by a mean of 0.02 eV (about 1%), 16 at +2 by 0.10 eV (2%), and 10 at higher charges by 0.25 eV (5%), and at worst by 0.53 eV. About a tenth of charged sites have a potential that is centred away from the guest, and can be further off. VASP's r²SCAN, at the same structures, differed from 21 energies of solution by a mean of 0.04 eV (1.5%). A search twice as hard found a site over 0.1 eV lower for 16 of 81 charges, and ended that much higher for 3. Real films have rarer and deeper sites, and other defects, than a few small cells do, and their density may differ.", "film_alone": {"atoms_in_a_cell": {"N": 70, "Ta": 42}, "density_g_per_cm3": 10.28, "r²SCAN_permittivity_at_Γ_as_a_median_of_three_cells": {"static": 42.15, "optical": 8.98}, "gap_at_Γ_eV": {"r²SCAN": 1.71, "r²SCAN+rVV10": 1.7, "PBEsol": 1.41, "HSE06": 2.33, "DD-PBE0": 2.14}}, "definitions": "An energy of solution is that of moving one atom from its own crystal (bcc Cs, relaxed in each semilocal method on a dense mesh), or from the vacuum, to the lowest site found in a cell. Any electrons go to or from the middle of that method's gap. A real contact sets another Fermi level, and each eV higher adds the charge × 1 eV, so a negative energy needn't mean that the metal dissolves. A charge is the whole cell's, and needn't be the guest's oxidation state. Its images are corrected by Kumagai and Oba's scheme. Charges from 0 to +1 were tried. A learned potential relaxed over 100 starts in a cell, in its voids and its bonds, and at each charge r²SCAN relaxed the lowest few and some others. The guest replaces no atom, so a slow reaction with the film could end lower. A charge has values only if r²SCAN leaves no loose electron, hole or spin in the film in at least half of the cells, though the film's own bonds may take up or give a pair of electrons. A level under 0 or over the gap lies in a band. Two of the film's atoms count as bonded up to 0.33 Å over their covalent radii's sum, unless both are Si, Ge, B or P and they share two or more N, O or C neighbours. A bond is listed as broken or made only if their distance also changes by over 0.5 Å, and a metal's contacts with metals, Si or Ge aren't listed.", "stablest_charge_at_mid-gap": {"r²SCAN": "+1", "r²SCAN+rVV10": "+1", "PBEsol": "+1", "HSE06": "+1", "DD-PBE0": "+1"}, "its_mean_energy_of_solution_eV": {"from_its_crystal": {"r²SCAN": -0.57, "r²SCAN+rVV10": -1.09, "PBEsol": -1.06}, "from_the_free_atom": {"r²SCAN": -1.24, "r²SCAN+rVV10": -1.86, "PBEsol": -1.84, "HSE06": -1.21, "DD-PBE0": -0.97}}, "references'_moments_μB": {"the_free_atom": 1.0}, "methods_agree_on": {"the_sign_from_its_crystal": true, "the_sign_from_the_free_atom": true}, "by_charge": {"+1": {"mean_from_its_crystal_eV": {"r²SCAN": -0.57, "r²SCAN+rVV10": -1.09, "PBEsol": -1.06}, "mean_from_the_free_atom_eV": {"r²SCAN": -1.24, "r²SCAN+rVV10": -1.86, "PBEsol": -1.84, "HSE06": -1.21, "DD-PBE0": -0.97}, "r²SCAN_lowest_sites": {"cell 1": {"from_its_crystal_eV": -0.59, "charge_correction_in_that_eV": 0.14, "film's_bonds_changed": {"broken": {"Ta–N": 1}, "made": {"Ta–N": 1}}, "neighbours_Å": "N 2.64, N 2.65, N 2.93, N 2.93, N 3.01, N 3.14, N 3.31, N 3.56, N 3.57", "guest's_Bader_charge_e": 0.78, "cell's_moment_μB": 0, "atoms_within_3.6_Å_of_the_guest_xyz": "N -0.92 -1.75 1.76; N 2.02 0.55 -1.62; N 1.20 2.63 0.47; N -2.04 1.61 -1.37; N -2.58 -1.18 -0.99; N -2.63 0.68 1.59; Ta -3.23 0.52 -0.28; N 2.12 0.46 2.50; Ta -0.04 -3.32 1.09; Ta 2.87 -1.25 -1.60; N 1.77 -2.80 -1.29; N 1.78 -2.45 1.89; N -1.06 -3.33 -0.71"}, "cell 2": {"from_its_crystal_eV": -0.54, "charge_correction_in_that_eV": 0.11, "film's_bonds_changed": {"broken": {"Ta–N": 3}, "made": {"Ta–N": 3}}, "neighbours_Å": "N 2.64, N 2.80, N 2.83, N 2.84, N 2.92, N 2.99, N 3.02, N 3.13, N 3.35, N 3.47", "guest's_Bader_charge_e": 0.76, "cell's_moment_μB": 0, "atoms_within_3.6_Å_of_the_guest_xyz": "N 2.08 -1.14 1.15; N 0.92 1.17 2.37; N -1.37 -2.45 -0.36; N -0.50 2.80 -0.05; N -2.91 0.28 0.06; N 0.52 0.98 -2.77; N 0.96 -2.10 -1.95; N 2.70 1.56 0.26; Ta -0.91 2.44 -1.92; N -2.06 -0.65 2.56; Ta -2.74 -1.66 1.00; Ta 0.51 -3.39 -0.39; Ta 0.32 -0.87 -3.33; Ta -0.01 2.83 2.01; N -1.73 -0.86 -2.89; Ta 2.84 0.62 2.08"}}}}, "charges_with_no_value": {"0": "In r²SCAN an electron lies in the film, away from the guest, in most or all of the cells."}, "run_times": ["the guest's starting places, by geometry alone, 2 runs: 7 s each on 4 vCPUs (AMD EPYC 9755).", "relaxations with a learned potential, and not DFT, 8 runs (113 atoms): 5 to 26 s each on one shared H100.", "relaxations at each charge, in r²SCAN at the searches' cutoff, in our DFT code, 2 runs (113 atoms): 48 to 60 s each on one H100.", "single points in r²SCAN, then r²SCAN+rVV10, then PBEsol, with the search for lower states, in our DFT code, 4 runs (112 to 113 atoms): 168 to 399 s each on 8 vCPUs (AMD EPYC, AMD EPYC 9755).", "single points in HSE06, then DD-PBE0, with the search for lower states, in our DFT code, 2 runs (112 atoms): 21 to 22 s each on one H200.", "single points in HSE06, then DD-PBE0, with the search for lower states, in our DFT code, 2 runs (113 atoms): 19 to 22 s each on one H100.", "relaxations of the film with the guest taken out, in r²SCAN at the searches' cutoff, in our DFT code, 2 runs (112 atoms): 97 to 134 s each on 4 vCPUs (AMD EPYC 9755).", "relaxations at each charge, in r²SCAN at the searches' cutoff, in our DFT code: 2 s on 4 vCPUs (AMD EPYC 9755).", "single points in r²SCAN, with the search for lower states, in our DFT code (112 atoms): 157 s on 8 vCPUs (AMD EPYC 9755).", "the free atom in r²SCAN, in our DFT code (1 atoms): 30 s on 8 vCPUs (AMD EPYC).", "the free atom in r²SCAN+rVV10, in our DFT code (1 atoms): 37 s on 8 vCPUs (AMD EPYC).", "the free atom in PBEsol, in our DFT code (1 atoms): 22 s on 8 vCPUs (AMD EPYC).", "the free atom in HSE06, in our DFT code (1 atoms): 32 s on 8 vCPUs (AMD EPYC).", "the free atom in DD-PBE0, in our DFT code (1 atoms): 31 s on 8 vCPUs (AMD EPYC 9755).", "the guest's own crystal, relaxed in r²SCAN, in our DFT code (1 atoms): 26 s on 8 vCPUs (AMD EPYC).", "the guest's own crystal, relaxed in r²SCAN+rVV10, in our DFT code (1 atoms): 19 s on 8 vCPUs (AMD EPYC).", "the guest's own crystal, relaxed in PBEsol, in our DFT code (1 atoms): 12 s on 8 vCPUs (AMD EPYC)."]}